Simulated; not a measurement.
{"formula": "Sc3Ga5O12", "space_group": "Ia-3d", "property": "phonon spectrum", "method": {"name": "harmonic phonons by finite displacements in r²SCAN", "program": "The DFT code for the forces and phonopy 4.13 for the interpolation, with our own scripts for the force constants and sums", "known_error": "In our tests of r²SCAN on insulators without moments, the highest optical frequency at Γ, without any longitudinal shift, was typically 1.3% from the measured one (91 crystals) and the entropy at 298 K 1.2% (62), with nine in ten within about 6 and 4%, but one soft polar mode was 30% too low."}, "notes": ["The force constants are from frozen waves at 2 distinct wavevectors, on a superlattice that is at least 11 Å across.", "The LO–TO splitting is from Born charges and ε∞ found by perturbation theory with r²SCAN.", "The sums over the modes are given whether or not the crystal survives to each temperature, and leave out anharmonicity and thermal expansion.", "An instability between the calculated wavevectors could be missed, as could a weak one to a uniform strain.", "The Debye temperature is that of a Debye spectrum with the same mean frequency, and can lie far from the usual one, which rests on the sound waves.", "The dispersion's lines are in the reciprocal axes of the conventional cell, and run from Γ up to the wave that doubles the primitive cell. A point with * is interpolated, which is least sure for the lowest branches, and can make a real mode imaginary. At ζ = 0 the longitudinal modes have their shift for that direction. Only the lowest and the highest modes are listed, and … stands for the rest.", "The remaining notes are on the crystal's structure and ground state.", "The gap in r²SCAN is typically 20 to 30% too narrow, by our tests."], "structure": {"cell": {"a": 11.95}, "sites": [["Sc", "24c", 0.125, 0, 0.25], ["Ga", "16a", 0, 0, 0], ["Ga", "24d", 0.375, 0, 0.25], ["O", "96h", 0.0242, 0.0596, 0.6519]], "relaxed_in": "r²SCAN", "starting_structure": "a calculated one from the Alexandria database"}, "values": {"has_imaginary_modes": false, "highest_frequency_cm-1": 795, "optical_frequencies_at_gamma_cm-1": [86, 86, 86, 108, 108, 108, 120, 120, 120, 127, 127, 127, 131, 131, 131, 134, 138, 138, 138, 140, 140, 140, 145, 145, 146, 146, 146, 149, 149, 149, 149, 149, 152, 152, 152, 156, 156, 156, 172, 172, 172, 177, 177, 177, 177, 182, 182, 182, 185, 185, 185, 193, 193, 201, 201, 201, 204, 204, 204, 221, 221, 221, 225, 239, 239, 239, 240, 240, 240, 240, 240, 240, 250, 251, 251, 251, 261, 261, 261, 263, 263, 264, 264, 264, 265, 265, 265, 269, 270, 270, 270, 277, 277, 277, 279, 279, 281, 281, 281, 284, 286, 286, 290, 290, 290, 292, 301, 301, 301, 305, 305, 305, 317, 317, 318, 318, 325, 328, 328, 328, 329, 329, 330, 330, 330, 332, 336, 336, 336, 349, 366, 366, 366, 367, 367, 367, 371, 386, 386, 386, 387, 387, 387, 392, 392, 399, 399, 399, 418, 418, 418, 420, 420, 420, 436, 436, 436, 436, 436, 444, 459, 459, 459, 496, 496, 500, 500, 507, 507, 507, 511, 511, 511, 514, 514, 517, 517, 517, 520, 520, 520, 538, 538, 538, 545, 545, 545, 548, 583, 615, 615, 615, 627, 627, 627, 638, 638, 638, 641, 641, 641, 652, 652, 652, 668, 668, 668, 683, 683, 686, 686, 697, 697, 697, 708, 708, 708, 716, 716, 738, 738, 738, 742, 742, 762, 762, 762, 769, 769, 769, 769, 786, 790, 790, 795, 795, 795], "frequencies_at_zone_boundary_cm-1": {"H": [52, 52, 94, 94, 94, 94, 95, 95, 95, 95, 95, 95, 120, 120, 132, 132, 132, 132, 140, 140, 140, 140, 140, 140, 155, 155, 155, 155, 155, 155, 157, 157, 157, 157, 163, 163, 163, 163, 163, 163, 168, 168, 168, 168, 175, 175, 181, 181, 181, 181, 181, 181, 198, 198, 198, 198, 198, 198, 205, 205, 205, 205, 205, 205, 211, 211, 228, 228, 238, 238, 238, 238, 238, 238, 246, 246, 246, 246, 250, 250, 250, 250, 250, 250, 256, 256, 256, 256, 256, 256, 276, 276, 276, 276, 276, 276, 284, 284, 284, 284, 300, 300, 301, 301, 301, 301, 301, 301, 308, 308, 308, 308, 308, 308, 327, 327, 327, 327, 327, 327, 336, 336, 336, 336, 336, 336, 339, 339, 339, 339, 355, 355, 358, 358, 358, 358, 358, 358, 363, 363, 363, 363, 363, 363, 392, 392, 392, 392, 395, 395, 395, 395, 395, 395, 397, 397, 462, 462, 462, 462, 462, 462, 480, 480, 480, 480, 480, 480, 493, 493, 493, 493, 493, 493, 510, 510, 510, 510, 526, 526, 526, 526, 526, 526, 545, 545, 550, 550, 550, 550, 550, 550, 615, 615, 615, 615, 635, 635, 635, 635, 651, 651, 651, 651, 651, 651, 657, 657, 657, 657, 657, 657, 704, 704, 704, 704, 704, 704, 728, 728, 739, 739, 739, 739, 739, 739, 763, 763, 763, 763, 763, 763, 768, 768, 789, 789, 789, 789, 789, 789]}, "dispersion_cm-1": {"(ζ, 0, 0)": {"ζ = 0": [0, 0, 0, 86, 86, 89, 108, 108, 111, 120, 120, 120, 127, 127, 127, 131, 131, 131, 134, 138, 138, 138, 140, 140, 145, 145, 146, 146, 146, 149, 149, 149, 149, 149, "…", 769, 786, 790, 790, 795, 795, 795], "ζ = 1/2*": [55, 55, 88, 91, 91, 91, 95, 95, 108, 108, 108, 113, 116, 117, 117, 120, 133, 133, 136, 136, 139, 140, "…", 786, 788, 791, 792, 792, 793], "ζ = 1": [52, 52, 94, 94, 94, 94, 95, 95, 95, 95, 95, 95, 120, 120, 132, 132, 132, 132, 140, 140, 140, 140, 140, 140, 155, 155, 155, 155, 155, 155, 157, 157, 157, 157, 163, 163, 163, 163, 163, 163, 168, 168, 168, 168, 175, 175, 181, 181, 181, 181, 181, 181, 198, 198, 198, 198, 198, 198, 205, 205, 205, 205, 205, 205, 211, 211, "…", 728, 728, 739, 739, 739, 739, 739, 739, 763, 763, 763, 763, 763, 763, 768, 768, 789, 789, 789, 789, 789, 789]}, "(ζ, ζ, 0)": {"ζ = 0": [0, 0, 0, 86, 86, 89, 108, 108, 111, 120, 120, 120, 127, 127, 127, 131, 131, 131, 134, 138, 138, 138, 140, 140, 145, 145, 146, 146, 146, 149, 149, 149, 149, 149, "…", 769, 786, 790, 790, 795, 795, 795], "ζ = 1/4*": [38, 41, 72, 92, 94, 94, 102, 105, 110, 110, 111, 112, 115, 119, 125, "…", 789, 790, 793, 794, 795], "ζ = 1/2*": [69, 69, 81, 81, 98, 98, 101, 101, 106, 106, 106, 106, 123, 123, 124, 124, 130, 130, 135, 135, 136, 136, 141, 141, 142, 142, 142, 142, 145, 145, "…", 767, 767, 771, 771, 788, 788, 789, 789, 795, 795]}, "(ζ, ζ, ζ)": {"ζ = 0": [0, 0, 0, 86, 86, 89, 108, 108, 111, 120, 120, 120, 127, 127, 127, 131, 131, 131, 134, 138, 138, 138, 140, 140, 145, 145, 146, 146, 146, 149, 149, 149, 149, 149, "…", 769, 786, 790, 790, 795, 795, 795], "ζ = 1/2*": [86, 86, 86, 86, 95, 95, 95, 95, 113, 113, 113, 113, 122, 122, 122, 122, 123, 123, 123, 123, 138, 138, 138, 138, 139, 139, 139, 139, 151, 151, 151, 151, 151, 151, 151, 151, 167, 167, 167, 167, 171, 171, 171, 171, 186, 186, 186, 186, 192, 192, 192, 192, 194, 194, 194, 194, 204, 204, 204, 204, "…", 731, 731, 731, 731, 747, 747, 747, 747, 763, 763, 763, 763, 779, 779, 779, 779, 794, 794, 794, 794], "ζ = 1": [52, 52, 94, 94, 94, 94, 95, 95, 95, 95, 95, 95, 120, 120, 132, 132, 132, 132, 140, 140, 140, 140, 140, 140, 155, 155, 155, 155, 155, 155, 157, 157, 157, 157, 163, 163, 163, 163, 163, 163, 168, 168, 168, 168, 175, 175, 181, 181, 181, 181, 181, 181, 198, 198, 198, 198, 198, 198, 205, 205, 205, 205, 205, 205, 211, 211, "…", 728, 728, 739, 739, 739, 739, 739, 739, 763, 763, 763, 763, 763, 763, 768, 768, 789, 789, 789, 789, 789, 789]}}, "density_of_states": {"bin_width_cm-1": 40, "percent_of_modes": [0, 1, 5, 10, 8, 9, 8, 9, 8, 6, 3, 3, 6, 5, 0, 4, 4, 2, 4, 5]}, "mean_frequency_cm-1": 376, "mean_frequency_by_element_cm-1": {"Sc": 227, "Ga": 255, "O": 463}, "debye_temperature_of_the_mean_frequency_K": 721, "widest_gap_cm-1": 32, "branch_groups": [{"branches": 184, "range_cm-1": [0, 527], "kinetic_energy_percent": {"O": 51, "Ga": 30, "Sc": 19}}, {"branches": 8, "range_cm-1": [538, 583], "kinetic_energy_percent": {"O": 90}}, {"branches": 48, "range_cm-1": [615, 795], "kinetic_energy_percent": {"O": 91}}], "zero_point_energy_meV_per_atom": 69.9, "vibrational_free_energy_meV_per_atom": {"50 K": 70, "100 K": 69, "200 K": 61, "298 K": 46, "600 K": -35, "1000 K": -197}, "vibrational_entropy_J_per_K_mol_atoms": {"50 K": 0.7, "100 K": 3.7, "200 K": 11.2, "298 K": 17.9, "600 K": 32.7, "1000 K": 44.7}, "isochoric_heat_capacity_J_per_K_mol_atoms": {"50 K": 2.1, "100 K": 7.1, "200 K": 14.6, "298 K": 18.7, "600 K": 23.0, "1000 K": 24.2}, "isochoric_specific_heat_at_298_K_J_per_g_K": 0.553, "mean_on_site_force_constant_N_per_m": {"Sc": 165, "Ga": 364, "O": 237}, "rms_displacement_along_one_axis_at_298_K_Å": {"Sc": 0.075, "Ga": 0.063, "O": 0.077}, "rms_displacement_along_one_axis_at_0_K_Å": {"Sc": 0.045, "Ga": 0.036, "O": 0.054}}, "ground_state": {"method": "r²SCAN", "program": "dft", "energy_above_hull_meV_per_atom": 51, "magnetic_order": "none"}, "notes_on_the_results": {"notes": ["The optical frequencies at Γ are without the shift of the longitudinal modes, which takes none above the highest.", "The zone's boundary is listed only where a wave doubles the cell. The softest mode there has 76% of its kinetic energy on O and 22% on Ga. O moves furthest."]}, "run_times": {"this_property": ["r²SCAN single point (80 atoms, 16 k-points): 30 s on 4 vCPUs (AMD EPYC).", "r²SCAN single point, 18 runs: from 29 s (80 atoms, 16 k-points) to 66 s (160 atoms, 2×2×2 k-mesh) on 16 vCPUs (AMD EPYC), summing to 13 min.", "r²SCAN DFPT permittivity and Born charges with their ground state (80 atoms, 3×3×3 k-mesh, further k-points of its own for the field's response): 5 s on one H100 GPU.", "phonopy, phonon spectrum and thermal properties from given force constants (80 atoms): 12 s on 4 vCPUs (AMD EPYC).", "phonopy, phonon density of states from given force constants (80 atoms): 5 s on 4 vCPUs (AMD EPYC).", "phonopy, phonon dispersion from given force constants (80 atoms): 3 s on 4 vCPUs (AMD EPYC).", "Together these used 3.5 vCPU-hours and 5 s of an H100."]}}